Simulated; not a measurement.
{"material": "Hf on BAs(110)", "family": "semiconductors under one contact", "design": {"semiconductor": "BAs", "face": "(110)", "contact": "Hf"}, "name": "Hf on BAs(110)", "semiconductor": "BAs", "semiconductor_face": "(110)", "contact": "Hf", "contact_structure": "hcp", "contact_space_group": "P6_3/mmc", "spin": "none, so any magnetic order is left out", "terminating_element": null, "segregated_element": null, "method": "Periodic cells of alternating semiconductor and contact, each with two interfaces and its own orientation of the contact, which takes the strain. The learned potential PET-MAD chose each cell's endings and arrangement. Our DFT code then relaxed all but the semiconductor's middle in r²SCAN (PAW, 480 eV). A barrier joins r²SCAN's Fermi level to the bulk's HSE06 band edges through the electrostatic potential in that middle, with spin–orbit coupling in the valence edge. It and the interface energy are means of the cell's two interfaces. The interface energy is against the bulk semiconductor and the strained contact, whose strain energy is the learned potential's, at the chemical potentials given, which are in the middle of any range that is left free, and against the pure element for any added atoms. That with no reservoir has each cell at the potentials that favour it least, of those that the two crystals allow. A relaxation has settled once its forces are under 0.12 eV/Å and the next step promises under 0.03 eV, or once they are under 0.35 eV/Å and two steps have gained under 0.03 eV.", "check_against_measurements": {"summary": "The calculated electron barriers were compared with 84 published values, for cleanly laid metals and a few silicides on 16 semiconductors, and their difference between two semiconductors under one contact was 0.42 eV off (root mean square), or 0.38 eV without two partly finished cases. Diamond, SiC, GaN and ZnO were then set aside, as their barriers had been 0.6 to 1.2 eV off in separate checks of changing the contact, and on the other eleven it was 0.30 eV off, against 0.58 eV for predicting none, with barriers that were 0.16 eV too low on average, and nearly 0.4 eV on ZnS, ZnTe and CdTe. The difference between two contacts on one III–V crystal was worse than predicting none, and so was that between two nitrides or other such compounds on Si or Ge. On Ge, counting a later comparison, six of the seven contacts that were calculated under 0.35 eV measure 0.49 to 0.60. The ordered alloys, InAs, GaSb, AlSb, AlP, BP, BAs, BeTe, CdSe, the polar faces of CdS, compound contacts on any of these but Si and Ge, hole barriers, interface energies and the effect of changing the face are unchecked.", "properties": {"electron barrier": {"bar": "missed, with an error in a change of 0.42 eV, against a bar of 0.40 and 1.50 for predicting no change, once two partly finished cases are counted", "least_change_taken_as_resolved": "0.45 eV"}}, "failed": {"a barrier's change between two contacts on one III–V crystal": "an error in a change of 0.22 eV, against a bar of 0.40 and 0.17 for predicting no change", "a barrier's change between two nitrides or other such compounds on Si or Ge": "an error in a change of 0.36 eV, against a bar of 0.40 and 0.26 for predicting no change"}}, "notes": ["arsenic's chemical potential is against its layers as r²SCAN relaxed them, which lie much further apart than in grey arsenic", "every interface is clean and at 0 K; the search lets the outer 3 to 4 Å of each crystal mix, which for a reactive metal can take up most or all of the contact, as that may be only 11 Å thick", "the search is short and can miss the lowest arrangement, and the barriers have no image lowering or band bending", "the k-mesh is shifted to leave out the zone's centre, so states at a band's very edge aren't sampled; a negative barrier means that the Fermi level lies in the band, and its size is rough", "VASP supplied the band edges' small steps from the k-mesh to the true extrema, and the spin–orbit shift"], "caution": "Some of these results are doubtful; see the notes after them.", "electron_barrier_eV": 1.08, "hole_barrier_eV": 0.68, "hse06_band_gap_eV": 1.76, "interface_energy_J_per_m2": -1.19, "interface_energy_with_no_reservoir_J_per_m2": -1.14, "values_are": "means over the cells", "cells_without_a_result": 0, "barrier_standard_error_eV": 0.14, "barrier_standard_error_is": "from the 0.14 eV by which such a contact's cells usually scatter", "chemical_potentials_against_the_elements_eV": {"B": -0.1, "As": -0.1, "Hf": 0.0}, "cells": [{"contact_face": "(10-10)", "contact_strains_percent": [5.8, -5.1], "area_angstrom2": 48.6, "formula": "As39B36Hf36", "electron_barrier_eV": 1.08, "hole_barrier_eV": 0.68, "interface_energy_J_per_m2": -1.19, "k_mesh": [4, 4, 1], "largest_force_eV_per_angstrom": 0.136, "relaxation_settled": true, "thickest_mixed_layer_angstrom": 3.7, "contact_atoms": 36, "contact_atoms_over_3.6_angstrom_from_the_semiconductors": 14, "structure_from_the_learned_potential": {"lattice_angstrom": [[3.384, 4.786, 0.0], [-6.769, 4.786, 0.0], [-1.301, -0.318, 37.469]], "species": ["Hf", "Hf", "Hf", "As", "Hf", "Hf", "Hf", "Hf", "As", "B", "As", "Hf", "Hf", "Hf", "Hf", "As", "B", "B", "B", "As", "As", "As", "As", "B", "B", "As", "B", "B", "As", "B", "As", "B", "As", "B", "As", "B", "As", "B", "As", "B", "As", "B", "As", "B", "As", "B", "As", "B", "As", "B", "As", "B", "As", "B", "As", "B", "As", "B", "As", "B", "As", "B", "As", "B", "As", "B", "As", "B", "As", "B", "As", "As", "B", "B", "As", "As", "As", "B", "As", "B", "B", "Hf", "Hf", "Hf", "Hf", "As", "As", "As", "B", "B", "Hf", "Hf", "Hf", "Hf", "Hf", "Hf", "Hf", "Hf", "Hf", "Hf", "Hf", "Hf", "Hf", "Hf", "Hf", "Hf", "Hf", "Hf", "Hf", "Hf", "Hf"], "cartesian_positions_angstrom": [[-2.939, 9.209, -15.659], [-0.527, 2.686, -15.494], [-1.774, 5.512, -14.988], [-0.788, 0.808, -13.465], [-4.634, 5.475, -13.383], [-2.83, 2.626, -13.135], [0.465, 3.754, -12.84], [-3.004, 7.837, -12.955], [-1.688, 5.288, -12.356], [-4.894, 7.142, -11.712], [-4.523, 3.707, -11.147], [0.138, 0.974, -10.823], [-3.288, 6.158, -10.399], [-1.667, 3.662, -10.133], [1.526, 3.507, -9.631], [-1.744, 1.323, -8.595], [3.348, 4.718, -8.561], [-0.077, 4.79, -8.53], [-3.274, 4.773, -8.416], [-5.087, 5.864, -8.398], [-1.63, 6.075, -8.395], [-3.397, 8.364, -6.808], [-0.007, 3.607, -6.786], [-1.685, 2.388, -6.762], [1.671, 2.39, -6.759], [-3.356, 3.609, -6.761], [-1.664, 7.225, -6.711], [-3.374, 4.803, -5.066], [-1.687, 5.999, -5.057], [-0.012, -0.001, -5.087], [-5.083, 5.972, -5.064], [0.008, 4.802, -5.07], [-1.685, 1.195, -5.078], [-1.692, 7.18, -3.384], [-3.384, 3.59, -3.384], [-5.077, 7.18, -3.384], [-3.384, 8.376, -3.384], [-1.692, 2.393, -3.384], [0.0, 3.59, -3.384], [-3.384, 4.786, -1.692], [-1.692, 5.983, -1.692], [-6.769, 4.786, -1.692], [-5.077, 5.983, -1.692], [0.0, 4.786, -1.692], [-1.692, 1.197, -1.692], [-1.692, 7.18, 0.0], [-3.384, 3.59, 0.0], [1.692, 2.393, 0.0], [-3.384, 8.376, 0.0], [-1.692, 2.393, 0.0], [0.0, 3.59, 0.0], [-3.384, 4.786, 1.692], [-1.692, 5.983, 1.692], [0.0, 0.0, 1.692], [-5.077, 5.983, 1.692], [0.0, 4.786, 1.692], [1.692, 5.983, 1.692], [-1.692, 7.18, 3.384], [-3.384, 3.59, 3.384], [-5.077, 7.18, 3.384], [-3.384, 8.376, 3.384], [-1.692, 2.393, 3.384], [0.0, 3.59, 3.384], [-3.399, 4.786, 5.083], [-1.707, 5.98, 5.078], [-0.005, 0.001, 5.087], [-5.078, 5.977, 5.077], [0.014, 4.813, 5.058], [-1.681, 1.21, 5.046], [-1.673, 2.46, 6.669], [0.028, 3.62, 6.761], [-3.408, 3.565, 6.782], [1.692, 2.386, 6.78], [-1.717, 7.141, 6.795], [-3.392, 8.367, 6.822], [-1.685, 1.344, 8.355], [-1.706, 5.879, 8.46], [0.07, 4.804, 8.451], [-5.07, 5.883, 8.476], [3.311, 4.816, 8.504], [-3.398, 4.559, 8.573], [1.673, 3.532, 9.784], [-0.019, 7.141, 10.21], [-0.058, 1.272, 10.674], [-3.354, 5.655, 10.738], [-1.379, 3.875, 11.193], [-2.345, 8.153, 11.281], [1.152, 5.119, 11.761], [-5.021, 6.828, 11.889], [-1.959, 2.248, 12.349], [-0.902, 6.27, 13.025], [0.26, 3.147, 13.286], [-5.306, 4.991, 13.35], [-3.602, 7.287, 13.81], [-2.605, 3.937, 13.933], [2.046, 5.624, 14.221], [-1.458, 7.892, 15.863], [0.943, 1.73, 16.029], [-0.3, 4.862, 15.882], [-3.114, 5.468, 16.671], [2.543, 4.124, 16.749], [-1.946, 2.503, 16.748], [-5.364, 4.711, 18.65], [0.298, 3.316, 18.762], [-0.798, 6.395, 18.595], [-3.627, 7.091, 19.278], [2.017, 5.708, 19.409], [-2.588, 4.12, 19.563], [1.092, 1.52, 21.295], [-0.31, 4.905, 21.514], [-1.516, 7.766, 21.451]]}, "structure_relaxed_in_r2scan": {"lattice_angstrom": [[3.384, 4.786, 0.0], [-6.769, 4.786, 0.0], [-1.612, -0.204, 37.659]], "species": ["Hf", "Hf", "Hf", "As", "Hf", "Hf", "Hf", "Hf", "As", "B", "As", "Hf", "Hf", "Hf", "Hf", "As", "B", "B", "B", "As", "As", "As", "As", "B", "B", "As", "B", "B", "As", "B", "As", "B", "As", "B", "As", "B", "As", "B", "As", "B", "As", "B", "As", "B", "As", "B", "As", "B", "As", "B", "As", "B", "As", "B", "As", "B", "As", "B", "As", "B", "As", "B", "As", "B", "As", "B", "As", "B", "As", "B", "As", "As", "B", "B", "As", "As", "As", "B", "As", "B", "B", "Hf", "Hf", "Hf", "Hf", "As", "As", "As", "B", "B", "Hf", "Hf", "Hf", "Hf", "Hf", "Hf", "Hf", "Hf", "Hf", "Hf", "Hf", "Hf", "Hf", "Hf", "Hf", "Hf", "Hf", "Hf", "Hf", "Hf", "Hf"], "cartesian_positions_angstrom": [[-2.768, 9.244, -15.746], [-0.627, 2.658, -15.492], [-1.838, 5.4, -15.007], [-0.763, 0.748, -13.507], [-4.604, 5.439, -13.423], [-2.772, 2.552, -13.114], [0.403, 3.698, -12.864], [-3.053, 7.858, -13.058], [-1.71, 5.304, -12.359], [-4.866, 7.155, -11.775], [-4.516, 3.674, -11.224], [0.169, 0.916, -10.817], [-3.275, 6.206, -10.41], [-1.628, 3.64, -10.174], [1.412, 3.545, -9.782], [-1.762, 1.317, -8.596], [3.32, 4.672, -8.566], [-0.092, 4.796, -8.492], [-3.252, 4.762, -8.44], [-5.092, 5.869, -8.429], [-1.644, 6.087, -8.384], [-3.403, 8.37, -6.795], [-0.01, 3.586, -6.785], [-1.694, 2.379, -6.756], [1.679, 2.378, -6.758], [-3.36, 3.61, -6.761], [-1.672, 7.236, -6.704], [-3.377, 4.798, -5.066], [-1.69, 5.999, -5.061], [-0.008, -0.007, -5.082], [-5.081, 5.975, -5.072], [0.001, 4.789, -5.076], [-1.688, 1.189, -5.077], [-1.692, 7.18, -3.384], [-3.384, 3.59, -3.384], [-5.077, 7.18, -3.384], [-3.384, 8.376, -3.384], [-1.692, 2.393, -3.384], [0.0, 3.59, -3.384], [-3.384, 4.786, -1.692], [-1.692, 5.983, -1.692], [-6.769, 4.786, -1.692], [-5.077, 5.983, -1.692], [0.0, 4.786, -1.692], [-1.692, 1.197, -1.692], [-1.692, 7.18, 0.0], [-3.384, 3.59, 0.0], [1.692, 2.393, 0.0], [-3.384, 8.376, 0.0], [-1.692, 2.393, 0.0], [0.0, 3.59, 0.0], [-3.384, 4.786, 1.692], [-1.692, 5.983, 1.692], [0.0, 0.0, 1.692], [-5.077, 5.983, 1.692], [0.0, 4.786, 1.692], [1.692, 5.983, 1.692], [-1.692, 7.18, 3.384], [-3.384, 3.59, 3.384], [-5.077, 7.18, 3.384], [-3.384, 8.376, 3.384], [-1.692, 2.393, 3.384], [0.0, 3.59, 3.384], [-3.399, 4.783, 5.083], [-1.708, 5.983, 5.088], [0.012, 0.004, 5.098], [-5.063, 5.985, 5.063], [-0.003, 4.793, 5.063], [-1.692, 1.191, 5.043], [-1.701, 2.435, 6.646], [0.016, 3.575, 6.73], [-3.411, 3.574, 6.783], [1.717, 2.413, 6.725], [-1.698, 7.126, 6.828], [-3.368, 8.4, 6.849], [-1.795, 1.308, 8.343], [-1.65, 5.827, 8.526], [0.074, 4.593, 8.518], [-5.044, 6.04, 8.453], [3.349, 4.957, 8.527], [-3.398, 4.602, 8.59], [2.0, 3.637, 9.978], [-0.057, 7.316, 10.266], [-0.19, 1.77, 10.504], [-3.489, 5.717, 10.776], [-1.518, 4.053, 11.424], [-2.318, 8.134, 11.359], [1.288, 5.294, 11.836], [-5.214, 6.907, 11.918], [-2.234, 2.43, 12.5], [-1.006, 6.264, 13.041], [0.164, 3.323, 13.412], [-5.783, 5.102, 13.353], [-3.745, 7.123, 13.83], [-2.952, 4.111, 13.968], [1.722, 5.869, 14.422], [-1.754, 7.965, 16.021], [0.721, 1.791, 16.086], [-0.638, 4.967, 15.962], [-3.387, 5.532, 16.903], [2.216, 4.273, 16.836], [-2.174, 2.565, 16.927], [-5.72, 4.867, 18.817], [0.021, 3.446, 18.887], [-1.074, 6.484, 18.721], [-3.887, 7.153, 19.38], [1.674, 5.852, 19.619], [-2.898, 4.232, 19.728], [0.8, 1.737, 21.434], [-0.569, 4.898, 21.744], [-1.804, 7.69, 21.587]]}}], "notes_on_the_results": {"notes": ["in cell 1 the two interfaces together are rich in the semiconductor's anions, as the search could choose among a face's endings and add atoms; a real contact with fewer to draw on could have another barrier", "in its cell the two crystals have mixed, so the interface isn't abrupt: the barrier there is that of the mixed layer found, and not of the contact's own crystal and face, and the interface energy includes the heat of that reaction, as far as this thin cell and short search let it go", "the search could add or remove atoms at the chemical potentials given, as if from a reservoir, and the interface energy includes what that gained; had the two crystals been their only source, with pure elements left over, the same cells would give −1.14 J/m², or less if those elements reacted in turn"]}, "run_times": ["structure search with the learned potential PET-MAD, 2 runs (64 to 111 atoms): 383 to 496 s each on 16 vCPUs (AMD EPYC).", "r²SCAN relaxation in our DFT code (111 atoms): 381 s on 16 vCPUs (AMD EPYC).", "r²SCAN single point in our DFT code (111 atoms): 548 s on 16 vCPUs (AMD EPYC)."]}